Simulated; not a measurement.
{"formula": "VPO4", "space_group": "Pnma", "property": "altermagnetism and spin splitting", "method": {"name": "r²SCAN+U (U = 1 eV on V)", "program": "dft", "known_error": "Its classing of a given order agreed with a second analysis for all 137 antiferromagnets in our tests, so it is as sure as the calculated order and structure."}, "notes": ["The remaining notes are on the crystal's structure and ground state.", "In our tests on oxides, the gap in r²SCAN with a U missed measured ones by 0.5 eV on average, and was about as often too wide as too narrow.", "r²SCAN+U can choose the wrong magnetic order, or give one to a crystal that really has none."], "structure": {"cell": {"a": 9.925, "b": 5.793, "c": 4.873}, "sites": [["V", "4c", 0.2321, 0.25, 0.0227], ["P", "4c", 0.4041, 0.25, 0.5899], ["O", "4c", 0.0538, 0.25, 0.8552], ["O", "4c", 0.3762, 0.25, 0.2855], ["O", "8d", 0.1692, 0.5451, 0.2396]], "relaxed_in": "r²SCAN+U (U = 1 eV on V)", "starting_structure": "a calculated one from the Alexandria database"}, "values": {"is_altermagnet": false, "largest_spin_moment_within_a_sphere_μB": 1.52, "best_other_order_less_best_altermagnet_meV_per_magnetic_atom": -9.7}, "measured": ["Measured on VPO4 (Cmcm): ordered moment 0.8 μB (for V, 2 K, neutron powder diffraction).", "Measured on VPO4 (Cmcm): ordered moment 0.8 μB (for V, at 2 K, by neutron diffraction, on a powder)."], "ground_state": {"method": "r²SCAN+U", "program": "dft", "energy_above_hull_meV_per_atom": 38, "magnetic_order": "antiferromagnetic"}, "notes_on_the_results": {"notes": ["In the calculated order, spins are parallel out to 4.87 Å, and opposed in all of the V–V pairs at 5.44 Å and in all at 5.63 Å. The real crystal's pattern can be another.", "It isn't an altermagnet, since an inversion takes one spin's atoms to the other's, which makes the two spins' bands the same at every k-point. Of the orders that were searched, the best altermagnet lies 9.7 meV per V higher. That compares the best order of each sort on the structure and k-points of the search's rougher runs, and so leaves out what each gains by relaxing.", "The remaining notes are on the crystal's structure and ground state.", "The crystal lies 38 meV per atom above another structure of this formula, a measured one (COD 8103857) in space group Cmcm."]}}